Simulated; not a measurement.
{"formula": "Hf", "space_group": "P6_3/mmc", "property": "sound speeds, the Debye temperature, and rough estimates of the thermal conductivity", "method": {"name": "Christoffel's equation for sound, starting from the crystal as relaxed in BLYP", "program": "dft", "run_in": "BLYP", "by_quantity": ["Debye temperature, longitudinal speed of sound, transverse speed of sound: BLYP, from the elastic constants"], "in_general": "The elastic constants, from strained cells in the ground state's own method, give the speeds and the Debye temperature. Cahill's model gives the conductivity of a glass, and Slack's formula a rough one for the crystal, with no scattering calculated and the anharmonicity guessed from Poisson's ratio. In our test on 51 measured crystals, with r²SCAN's elastic constants, Slack's was typically off by a factor of 2.6, either way. The ground state's own program gives the stresses. Our own scripts fit the elastic constants to them, and apply the published formulas."}, "values": {"longitudinal_sound_speed_of_a_polycrystal_in_km/s": 3.62, "shear_sound_speed_of_a_polycrystal_in_km/s": 1.95, "Debye_mean_of_the_sound_speeds_in_km/s": 2.18, "highest_sound_speed_in_any_direction_in_km/s": 3.73, "lowest_sound_speed_in_any_direction_in_km/s": 1.9, "acoustic_impedance_of_a_polycrystal_in_MRayl": 46.4, "Debye_temperature_from_the_elastic_constants_in_K": 228, "least_lattice_thermal_conductivity_at_300_K_by_Cahill's_model_in_W/(m_K)": 0.5, "lattice_thermal_conductivity_at_300_K_by_Slack's_formula_in_W/(m_K)": null}, "structure": {"cell": {"a": 3.233, "c": 5.107}, "sites": [["Hf", "2c", "1/3", "2/3", 0.25]], "relaxed_in": "BLYP", "starting_structure": "a measured one from the Crystallography Open Database"}, "notes_on_the_results": {"notes": ["Sound, from the elastic constants by the DFT code's BLYP: in a polycrystal 3.62 km/s lengthwise and 1.95 in shear, from a bulk modulus of 102 GPa, a shear modulus of 48.9 GPa and a density of 12.82 g/cm³. Its acoustic impedance is 46.4 MRayl.", "The three waves' speeds in km/s are 3.61, 1.97 and 1.90 along a; 3.73, 1.90 and 1.90 along c. Over all directions they range from 1.90 to 3.73.", "Debye temperature: 228 K, from a mean speed of 2.18 km/s, which is over the single crystal's directions and weights the slowest waves most.", "Cahill's model gives 0.50 W/(m K) at 300 K for the conductivity that its lattice would have as a glass, which is roughly the least that it could have.", "In BLYP it is a metal, whose electrons carry and scatter heat, so Slack's estimate is left out."]}, "run_times": {"this_calculation": ["BLYP relaxation in a fixed cell for the elastic constants, 2 runs (2 atoms, 10,000 k-points, 1 step): 7 s each on 4 vCPUs (AMD EPYC).", "BLYP relaxation in a fixed cell for the elastic constants, 2 runs (2 atoms, 10,000 k-points): 45 s (3 steps) and 57 s (4 steps) on 16 vCPUs (Intel Xeon).", "Together these used 28 vCPU-minutes."]}}